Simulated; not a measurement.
{"formula": "BaTiO3", "space_group": "Pm-3m", "property": "the elastic constants, and the bulk, shear and Young's moduli", "method": {"name": "small strains, starting from the crystal as relaxed in SCAN", "program": "VASP 6.6.1", "run_in": "SCAN", "as_run": ["VASP strained the relaxed crystal, in SCAN."], "in_general": "The cell is strained slightly along each independent direction, its atoms are relaxed, and the elastic constants are read from the stresses, in the ground state's own method and magnetic order. The moduli are Hill's means for a dense polycrystal at 0 K. They say how a perfect crystal gives at first, and nothing of when it yields or breaks. Our DFT code, VASP or ABINIT gives the forces and stresses, and our own scripts fit the constants to them. Outside our DFT code they also relax the atoms, and they correct VASP's stress for its cutoff."}, "notes": ["VASP strained the relaxed crystal, in SCAN."], "values": {"bulk_modulus_in_GPa": 183, "shear_modulus_in_GPa": 121, "Young's_modulus_in_GPa": 297}, "structure": {"cell": {"a": 3.989}, "sites": [["Ba", "1a", 0, 0, 0], ["Ti", "1b", 0.5, 0.5, 0.5], ["O", "3c", 0, 0.5, 0.5]], "relaxed_in": "SCAN", "starting_structure": "a calculated one from the Materials Project"}, "notes_on_the_results": {"notes": ["Elastic constants in GPa (atoms relaxed under strains of about 1%): C₁₁ = 319, C₁₂ = 115, C₄₄ = 135.", "A polycrystal, by Hill's mean: bulk modulus 183 GPa, shear modulus 121 GPa, Young's modulus 297 GPa, Poisson's ratio 0.23."]}, "run_times": {"this_calculation": ["The learned potential PET-OMat, finite-difference Hessian to precondition DFT's relaxation, 2 runs (5 atoms): 1 s each on 4 vCPUs (AMD EPYC).", "VASP, SCAN relaxation in a fixed cell for the elastic constants, 2 runs (5 atoms, 250 k-points, 1 step): 81 s each on 4 vCPUs (AMD EPYC).", "Together these used 11 vCPU-minutes."]}}